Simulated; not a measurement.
{"film": "amorphous In–Ga–Zn oxide (In:Ga:Zn = 3:2:1)", "defect": "one added O", "series": "Added O atoms in amorphous In–Ga–Zn oxide (In:Ga:Zn = 3:2:1), from site to site", "method": "Plane-wave PAW DFT in our DFT code, at the one k-point (¼, ¼, ¼) and at the film's own fixed lattice. r²SCAN found the structures, with the middle of a smooth cutoff at 330 eV in the searches and then at 540 eV. HSE06, DD-PBE0 and HISS are single points at those structures, at 510 eV. DD-PBE0 has 1/ε∞ = 0.267 of exact exchange, by the film's calculated ε∞, and HISS is a double range-separated hybrid. An even number of electrons was relaxed without spin, and then tested for a lower magnetic state in r²SCAN, but in the hybrids only at a peroxide's saddles with a narrow gap. \"HSE06, relaxed\" is no single point, but has each structure converged again in HSE06. At each charge DFT relaxed starting structures about the site. Where a first round of those gave a form of the wanted sort, with an even number of electrons, a learned potential proposed more. The lowest form of that sort was taken, which needn't be the lowest in the cell. Where hops were searched, it then settled, step by step, into any lower minimum that it reaches with its charge kept, either over less than 0.2 eV or, if that minimum is no hop away, by a way no higher than its lowest hop. The film wasn't annealed about it. At −2 the added O is an oxide ion like the rest, and is taken to be the one that is left over when all O are matched to the perfect film's sites by the least movement. At 0 two O are bonded, as a peroxide. The first starts lay within about 3.5 Å of the chosen O, and were followed wherever they relaxed to. The charge −1, which has one hole within 4.2 Å of the added O, was searched from their forms. A single hole counts as trapped if two atoms have at least 0.45 of its spin in r²SCAN, by Hirshfeld's moments. r²SCAN tends to spread a hole, and to distort the film too little about it. It may find none where a hybrid would, and the hybrids' single points may bind one too weakly. That, or a missed form, would make the correlation energy U too low. So a hole was also relaxed in HSE06 directly, with the metals pushed back from one O near the defect, and the spin set there. It began from r²SCAN's lowest minimum, or from the form with no hole, and r²SCAN's starts may include its result. In \"HSE06, relaxed\", levels and comparisons between sites take the lower of the two forms, unless that hole went over 4.2 Å away. Where it's over 0.1 eV the lower, those comparisons leave out the other methods' values that involve this charge, as a film's means always do. They leave out those values in every method where HSE06's hole didn't stay at the defect, and r²SCAN's lies over 0.2 eV above one that spread or went elsewhere. A formation energy has the Fermi level at the same method's conduction edge, counts O from ½O₂ at rest, and has Kumagai and Oba's correction for a charge's images. A level (q/q′) is the Fermi level at which those charges' lowest forms tie. Unless they say otherwise, levels are counted from the same method's conduction edge in the perfect cell, with its atoms at rest, so a positive one is in the band. The valence edge is that cell's highest filled level, and a level under it means that the holes would rather be in the band. Two charges' forms may lie at different places, and what is calculated from both then includes the energy of that move. The edges are from a 2×2×2 mesh through Γ. Electrons that spread over more than a quarter of the atoms are the band's, and give no value. Atoms' charges and spins, lengths and harmonic wavenumbers are r²SCAN's, the last with all but the defect's own atoms held. A free energy adds the ideal gases, those atoms' modes and an O₂'s spin states, less the chosen O's three modes for each O of the film that those atoms include or replace, and no other change in the film's vibrations or edges. To see whether the glass itself had relaxed, each of r²SCAN's forms was undone and relaxed, which can miss a gain. A form one hop away wasn't, and may include one. It's the end of a hop that was recorded, and others may end lower. In, Ga and Zn count as bonded to O, F or N within 2.65, 2.35 and 2.5 Å, and to Cl within 0.35 more. Two anions are bonded within 2.1 Å, or 2.3 with Cl. A metal's count of O leaves out an added O₂. Its bond to O is broken or made if it passes that length by 0.15 Å on both sides. Coordinates are in Å from the middle of the defect's anions, or from the O that has most of a lone hole, as are a form's distances to the chosen site and to other forms. The film's change leaves out any atom that is added or taken out, with its bonds.", "film's_making": "The film is modelled by 8 cubic, periodic and stoichiometric cells of 174 atoms, with no surface and no hydrogen of their own. A learned potential cooled each from a melt, at 10 K/ps from 1,900 to 700 K, at no pressure. r²SCAN relaxed the cells to zero pressure, though a cube keeps a shear stress of about 1 GPa, and aged them: it put a vacancy (neutral, and +2) or a proton at each O, or a hydride beside each metal atom, relaxed, undid that and relaxed again, and kept any form that was over 0.04 eV lower with no O–O or metal–metal bond. A wider search can still find lower ones. A sputtered or ALD film isn't made so, and its structure may differ.", "known_errors": "At 30 sites of ten such defects in three compositions, r²SCAN's search was repeated with up to twice the starts and other random shakes. Of their 55 forms, 51 kept their energy within 0.05 eV. The other four differed by 0.3 to 0.5 eV (20 to 35% of r²SCAN's mean gap), two each way, so a search can miss a lower form. In cells four times as large, relaxed again in r²SCAN at the lower cutoff and with no new search, 55 formation energies moved by 0.13 eV, and 39 levels by 0.12 (root mean squares; both about 9% of that gap). Those of charged added O, of two holes and of two trapped electrons moved by up to 0.5. At the same structures, 16 r²SCAN levels differed in VASP by 0.04 eV, and 47 formation energies by 0.08 (root mean squares; 3 and 6% of that gap). From each method's conduction edge, 27 two-electron levels of added O, and of N, F or Cl in an O's place, lay on average 0.60 eV higher in r²SCAN than in the RPA with G₀W₀'s edge, and 0.42 higher in HSE06 (20 and 14% of G₀W₀'s gap). DD-PBE0's and HISS's differed from the RPA's by 2 and 4% of it (root mean squares).", "lab_check": "No energy or level of this defect in an amorphous film was compared with a measurement, so those and their trends with composition are unchecked. We found no sound measured energy of a peroxide of In, Ga or Zn. In crystals, the enthalpies of making Li₂O₂, SrO₂ and BaO₂ from their metals' oxides and O₂ were compared with measured ones, at 298 K and with r²SCAN's harmonic modes. HSE06's were too high by 0.29 eV for each added O (a root mean square; 49% of their size), which misses our bar of 0.2 eV, DD-PBE0's by 49%, HISS's by 41% and r²SCAN's by 27%. HSE06's changes between metals were off by 17% of the measured changes, within our bar of 50%. HSE06's gap of amorphous InGaZnO₄ is 21% under measured ones, and DD-PBE0's and HISS's are 8 to 9% over.", "cell": {"atoms": "In36 Ga24 Zn12 O102", "side_Å": 13.08, "film's_density_g/cm³": 6.15}, "site": "cell 8, site 107, an O that was chosen at random, apart from its cell's others", "cell's_gap_eV": {"r²SCAN": 1.42, "HSE06": 2.54, "DD-PBE0": 3.39, "HISS": 3.45, "HSE06, relaxed": 2.6}, "calculated_static_permittivity_in_the_correction": 14.0, "charges": [{"charge": "0", "starting_structures": "45", "it_is": "a peroxide ion", "bonds": ["O–O at 1.502 Å"], "its_anions": [{"atom": "O", "its_metals_(and_how_many_O_each_has)": "Ga at 1.94 Å (4 O), Ga at 2.00 Å (5 O)", "Bader_charge_e": -0.76}, {"atom": "O", "its_metals_(and_how_many_O_each_has)": "Zn at 1.97 Å (5 O), Zn at 2.35 Å (5 O)", "Bader_charge_e": -0.68}], "from_the_chosen_site_Å": 2.88, "film's_change": {"furthest_move": "Ga by 0.61 Å", "move_over_0.5_Å": "1 Ga", "bonds_made": "1 Ga–O"}, "atoms_within_3.5_Å_xyz": "O 0.18 -0.70 0.19; O -0.18 0.70 -0.19; Zn -1.76 0.77 0.98; Ga 1.26 -0.68 1.80; Ga 0.90 -1.66 -1.41; O -0.52 -1.10 -2.62; O 2.53 -0.77 -1.26; O 2.60 0.45 1.38; Zn 0.58 2.74 -1.09; O -2.96 -0.32 -0.43; O -0.95 2.00 2.40; Ga -2.38 -1.22 -1.95; O 0.18 -0.46 3.28; O 0.60 -3.25 -0.37; Ga 3.19 0.87 -0.47; O 2.33 2.53 -0.31; O -2.58 -0.52 2.27", "its_own_atoms'_wavenumbers_cm⁻¹": [832, 505, 418, 348, 221, 189], "highest_filled_Kohn–Sham_level,_where_it's_over_the_valence_edge_and_lies_at_the_defect,_from_the_conduction_edge_eV": {"r²SCAN": -1.13, "HSE06": -2.31, "DD-PBE0": -3.18, "HSE06, relaxed": -2.2}, "formation_energy_eV": {"r²SCAN": 1.04, "HSE06": 1.19, "DD-PBE0": 1.18, "HISS": 1.11, "HSE06, relaxed": 1.17}, "to_add_for_a_free_energy_eV": {"against": "0.2 bar of O₂"}}, {"charge": "−1", "starting_structures": "7", "its_anions": [{"atom": "O", "its_metals_(and_how_many_O_each_has)": "Zn at 1.97 Å (5 O), Zn at 2.16 Å (6 O), In at 2.46 Å (6 O)", "Bader_charge_e": -0.89, "spin": 0.69}], "atoms_with_at_least_0.1_of_the_hole's_spin": [{"atom": "O", "its_metals_(and_how_many_O_each_has)": "Zn at 1.97 Å (5 O), Zn at 2.16 Å (6 O), In at 2.46 Å (6 O)", "Bader_charge_e": -0.89, "spin": 0.69, "is_the_defect's_own_atom": true}, {"atom": "O", "its_metals_(and_how_many_O_each_has)": "Ga at 1.84 Å (4 O), Ga at 1.86 Å (4 O), Zn at 2.02 Å (6 O)", "Bader_charge_e": -1.25, "spin": 0.12, "from_the_first_Å": 2.48, "is_the_defect's_own_atom": false}, {"atom": "O", "its_metals_(and_how_many_O_each_has)": "In at 2.06 Å (6 O), In at 2.07 Å (6 O), Zn at 2.08 Å (5 O), In at 2.32 Å (7 O)", "Bader_charge_e": -1.24, "spin": 0.11, "from_the_first_Å": 2.48, "is_the_defect's_own_atom": false}], "from_the_chosen_site_Å": 2.85, "film's_change": {"furthest_move": "O by 0.66 Å", "move_over_0.5_Å": "1 O", "bonds_made": "1 In–O"}, "atoms_within_3.5_Å_xyz": "O 0.00 0.00 0.00; Zn 1.04 1.67 -0.15; Zn -1.07 -0.52 1.80; In 0.01 -0.35 -2.44; O -0.15 1.63 -1.85; O 0.43 -1.86 1.59; Ga 1.09 -2.51 0.00; O -0.04 -2.35 -1.57; O -2.48 -1.51 0.54; O -2.26 -0.64 -2.01; O -0.07 2.96 0.97; O 2.78 1.36 0.67; O -2.56 1.16 1.47; Ga -1.94 -2.39 -1.00; O -0.25 0.72 3.22; In -3.36 0.20 -0.30; O 1.97 0.29 -2.75; Zn -1.92 2.81 0.29; O 2.86 -1.96 -0.20", "formation_energy_eV": {"r²SCAN": 0.29, "HSE06": 0.5, "DD-PBE0": 0.11, "HISS": -0.04, "HSE06, relaxed": 0.45}, "of_which_the_images'_correction_in_r²SCAN_eV": 0.1, "the_hole_as_it_relaxed_in_HSE06_directly,_with_that_method's_lengths_and_spins": {"its_anions": [{"atom": "O", "its_metals_(and_how_many_O_each_has)": "Zn at 1.99 Å (5 O), Zn at 2.18 Å (6 O), In at 2.49 Å (6 O)", "spin": 0.78}], "atoms_with_at_least_0.1_of_the_hole's_spin": [{"atom": "O", "its_metals_(and_how_many_O_each_has)": "Zn at 1.99 Å (5 O), Zn at 2.18 Å (6 O), In at 2.49 Å (6 O)", "spin": 0.78, "is_the_defect's_own_atom": true}], "from_the_chosen_site_Å": 2.84, "from_the_other_charges'_forms_Å": {"0": 1.6, "−2": 0.5}, "film's_change": {"furthest_move": "O by 0.67 Å", "move_over_0.5_Å": "1 O", "bonds_made": "1 In–O"}, "formation_energy_eV": {"HSE06, relaxed": 0.46}}}, {"charge": "−2", "starting_structures": "39", "it_is": "an oxide ion", "its_anions": [{"atom": "O", "its_metals_(and_how_many_O_each_has)": "Ga at 1.95 Å (5 O), Zn at 2.01 Å (5 O), In at 2.23 Å (6 O), Zn at 2.39 Å (6 O)", "Bader_charge_e": -1.31}], "from_the_chosen_site_Å": 3.02, "film's_change": {"furthest_move": "O by 0.71 Å", "move_over_0.5_Å": "2 O", "bonds_made": "1 In–O"}, "atoms_within_3.5_Å_xyz": "O 0.00 0.00 0.00; Ga 0.65 -1.82 0.25; Zn 0.68 1.89 -0.02; In -0.33 0.01 -2.21; Zn -1.33 -0.24 1.96; O -0.45 -2.08 -1.52; O 0.02 -1.69 2.01; O -0.47 2.04 -1.73; O 2.53 -1.61 0.04; O -2.76 -1.14 0.69; O 2.45 1.71 0.83; O 1.63 0.67 -2.66; Ga -2.29 -2.06 -0.87; O -2.63 -0.26 -1.85; Ga 3.25 0.04 0.74; O -0.40 3.21 1.09", "its_own_atoms'_wavenumbers_cm⁻¹": [539, 395, 274], "highest_filled_Kohn–Sham_level,_where_it's_over_the_valence_edge_and_lies_at_the_defect,_from_the_conduction_edge_eV": {"r²SCAN": -0.83, "HSE06": -1.9, "DD-PBE0": -2.75, "HISS": -2.79, "HSE06, relaxed": -1.97}, "formation_energy_eV": {"r²SCAN": -0.43, "HSE06": -0.52, "DD-PBE0": -1.27, "HISS": -1.4, "HSE06, relaxed": -0.6}, "of_which_the_images'_correction_in_r²SCAN_eV": 0.43, "to_add_for_a_free_energy_eV": {"against": "0.2 bar of O₂", "100 °C": 0.38}}], "between_the_charges'_forms_in_r²SCAN_Å": {"0 and −1": 1.6, "0 and −2": 1.4, "−1 and −2": 0.5}, "levels_from_the_conduction_edge_eV": {"(0/−2)": {"r²SCAN": -0.74, "HSE06": -0.86, "DD-PBE0": -1.23, "HISS": -1.25, "HSE06, relaxed": -0.88}, "(0/−1)": {"r²SCAN": -0.75, "HSE06": -0.69, "DD-PBE0": -1.07, "HISS": -1.15, "HSE06, relaxed": -0.71}, "(−1/−2)": {"r²SCAN": -0.72, "HSE06": -1.02, "DD-PBE0": -1.38, "HISS": -1.36, "HSE06, relaxed": -1.06}}, "those_levels_over_the_valence_edge_eV": {"(0/−2)": {"r²SCAN": 0.68, "HSE06": 1.68, "DD-PBE0": 2.17, "HISS": 2.2, "HSE06, relaxed": 1.72}, "(0/−1)": {"r²SCAN": 0.66, "HSE06": 1.84, "DD-PBE0": 2.32, "HISS": 2.3, "HSE06, relaxed": 1.89}, "(−1/−2)": {"r²SCAN": 0.7, "HSE06": 1.51, "DD-PBE0": 2.01, "HISS": 2.09, "HSE06, relaxed": 1.55}}, "correlation_energy_U,_the_second_electron's_level_less_the_first's_eV": {"r²SCAN": 0.03, "HSE06": -0.33, "DD-PBE0": -0.31, "HISS": -0.21, "HSE06, relaxed": -0.34}, "stablest_of_these_charges_at_the_conduction_edge,_before_any_hop": {"r²SCAN": "−2", "HSE06": "−2", "DD-PBE0": "−2", "HISS": "−2", "HSE06, relaxed": "−2"}, "those_methods_agree_on_it": true, "note_on_the_runs": "A run of rough relaxations has up to four, with the time of all and the steps of the longest.", "run_times": ["rough r²SCAN relaxations of a search, in our DFT code, 34 runs (174 to 175 atoms): 143 to 2,151 s each on 4 vCPUs (AMD EPYC, Intel Xeon).", "relaxations with a learned potential, and not DFT, 2 runs (175 atoms): 8 s each on one shared H100.", "r²SCAN relaxation and single point, in our DFT code, 4 runs (174 to 175 atoms): 408 to 891 s each on 8 vCPUs (Intel Xeon).", "single points in HSE06, DD-PBE0, HISS, with the search for lower states, in our DFT code, 4 runs (174 to 175 atoms): 42 to 108 s each on one H100.", "HSE06 relaxation and single point, in our DFT code, 5 runs (174 to 175 atoms): 23 to 53 s each on one H100.", "r²SCAN force constants by finite differences, in our DFT code, 3 runs (174 to 175 atoms): 289 to 509 s each on 8 vCPUs (AMD EPYC, Intel Xeon).", "the molecule O₂ in each method, in our DFT code (2 atoms): 291 s on 8 vCPUs (AMD EPYC).", "single points in r²SCAN, HSE06, DD-PBE0, HISS, with the search for lower states, in our DFT code (174 atoms): 135 s on one H100.", "single points in HSE06, with the search for lower states, in our DFT code (174 atoms): 41 s on one H100."]}